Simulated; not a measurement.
{"formula": "HfV2", "space_group": "Fd-3m", "property": "the elastic constants, and the bulk, shear and Young's moduli", "method": {"name": "small strains, starting from the crystal as relaxed in vdW-DF2", "program": "VASP 6.6.1", "run_in": "vdW-DF2", "as_run": ["VASP strained the relaxed crystal, in vdW-DF2."], "by_quantity": ["elastic constant C₁₁, elastic constant C₁₂, elastic constant C₁₃, elastic constant C₃₃, elastic constant C₄₄, elastic constant C₆₆: vdW-DF2; from a calculation that gave no moduli"], "in_general": "The cell is strained slightly along each independent direction, its atoms are relaxed, and the elastic constants are read from the stresses, in the ground state's own method and magnetic order. The moduli are Hill's means for a dense polycrystal at 0 K. They say how a perfect crystal gives at first, and nothing of when it yields or breaks. Our DFT code, VASP or ABINIT gives the forces and stresses, and our own scripts fit the constants to them. Outside our DFT code they also relax the atoms, and they correct VASP's stress for its cutoff."}, "notes": ["VASP strained the relaxed crystal, in vdW-DF2."], "caution": "Some of these results are doubtful; see the notes after them.", "values": {"bulk_modulus_in_GPa": null, "shear_modulus_in_GPa": null, "Young's_modulus_in_GPa": null}, "structure": {"origin_choice": 2, "cell": {"a": 7.43}, "sites": [["Hf", "8a", 0.125, 0.125, 0.125], ["V", "16d", 0.5, 0.5, 0.5]], "relaxed_in": "vdW-DF2", "starting_structure": "a measured one from the Crystallography Open Database"}, "notes_on_the_results": {"notes": ["Elastic constants in GPa (atoms relaxed under strains of about 2%): C₁₁ = 133, C₁₂ = 137, C₄₄ = 0.1.", "The crystal is mechanically unstable, and has no moduli: a strain in the proportions ε₁ = ε₂ = −0.5, ε₃ = 1 lowers its energy. That strain's stiffness is so near zero that a small error could reverse this."], "on_the_method": {"caveats": ["The crystal is mechanically unstable, and has no moduli: a strain in the proportions ε₁ = ε₂ = −0.5, ε₃ = 1 lowers its energy. That strain's stiffness is so near zero that a small error could reverse this."]}}, "run_times": {"this_calculation": ["The learned potential PET-OMat, finite-difference Hessian to precondition DFT's relaxation, 2 runs (6 atoms): 10 s each on 4 vCPUs (Intel Xeon).", "VASP, vdW-DF2 relaxation in a fixed cell for the elastic constants, 2 runs (6 atoms, 13×13×13 k-mesh, 2 steps): 8.3 to 8.4 min each on 16 vCPUs (AMD EPYC).", "Together these used 4.5 vCPU-hours."]}}